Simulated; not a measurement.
{"formula": "CaUTaO6", "space_group": "P-31c", "property": "refractive index and optical absorption", "method": {"name": "r²SCAN+U by independent particles, moved to HSE06's gap, without excitons, local fields, phonons or spin–orbit coupling", "program": "dft", "known_error": "We have no test on magnets, and in our tests on 54 other crystals with direct gaps over 1.2 eV, it missed the refractive index measured below the gap by 3% on average."}, "notes": ["In a magnet one shift for all transitions is crude, and those within an ion's own shell, which colour many such crystals, are missing. With uranium, spin–orbit coupling could lower the edge by anything from almost nothing to about 1.2 eV, and no value from this spectrum is corrected for that. If p, d or f levels of uranium form a band edge, spin–orbit coupling mixes them, which can brighten a weak or forbidden transition, though not one that parity forbids, and can shrink the spread between polarisations. r²SCAN+U misplaces the f levels of uranium, so the transitions from or to them are unreliable.", "Spin–orbit coupling, which is left out, splits a partly filled f shell, and may change the gap and this spectrum markedly.", "The onsets share the error of HSE06's gap. We have no test on such magnets, and in our tests on four magnetic dioxides of actinides HSE06 missed the measured gap by 0.3 eV on average.", "Coordinates of k are in the reciprocal axes of the conventional cell.", "The remaining notes are on the crystal's structure and ground state.", "The ground state's moments on uranium are the spins alone, without the orbital moments that spin–orbit coupling brings. The real moments on uranium, and their order, may be quite different, or they may vanish.", "In our tests on UO₂, CeO₂ and CeF₃, the gap in r²SCAN+U was about 1 to 3 eV too narrow (against the measured gaps in Chen and Kaltsoyannis, J. Phys. Chem. C 126, 11426, 2022; Lukens et al., Chemical Science, 2023; and Itoh et al., Journal of Luminescence, 2009).", "With spin–orbit coupling a gap in r²SCAN+U is usually too narrow, so it needn't be nearer the real one than the gap without.", "r²SCAN+U can choose the wrong magnetic order, or give one to a crystal that really has none."], "caution": "The crystal's structure or ground state is in some doubt; see the notes after the results.", "values": {"refractive_index_at_long_wavelengths": 2.0, "electronic_permittivity": 4.01, "refractive_index_at_589_nm": 2.05, "refractive_index_at_589_nm_by_polarisation": {"across c": 2.12, "along c": 1.89}, "birefringence_at_long_wavelengths": 0.211, "birefringence_at_589_nm": 0.231, "abbe_number": 32, "onset_of_direct_absorption_at_1_per_μm_eV": 5.1, "onset_above_band_gap_eV": 1.49, "onset_of_direct_absorption_at_10_per_μm_eV": 5.34, "direct_absorption_at_589_nm_per_μm": 0, "efficiency_of_an_ideal_solar_cell_0.5_μm_thick_by_direct_absorption_percent": 0.2}, "structure": {"cell": {"a": 5.567, "c": 9.609}, "sites": [["Ca", "2b", 0, 0, 0], ["U", "2c", "1/3", "2/3", 0.25], ["Ta", "2d", "2/3", "1/3", 0.25], ["O", "12i", 0.0214, 0.3734, 0.6393]], "relaxed_in": "r²SCAN+U (U = 1 eV on uranium)", "starting_structure": "a calculated one from the Alexandria database"}, "ground_state": {"method": "r²SCAN+U", "program": "dft", "energy_above_hull_meV_per_atom": 65, "magnetic_order": "ferromagnetic", "kind_of_order_is_decided_in_this_method": false}, "notes_on_the_results": {"notes": ["Every transition is moved up by 1.27 eV, which makes the least direct gap 3.61 eV, as in HSE06. That is also its band gap.", "The transition across r²SCAN+U's least direct gap, at a point near k = (0.3, 0.03, 0.01), is forbidden or nearly so: its Kane energy 2|p|²/m is under 0.01 eV. The first transition at that point whose mean Kane energy is 1 eV or more lies 2.43 eV higher.", "Direct absorption that is under 1 per μm, but can still matter in a thick piece, begins at the least direct gap of 3.61 eV.", "Some polarisation reaches 1 per μm at 5.09 eV, and at 5.19 eV all of them do, a spread of 0.10 eV. By axis, it is first reached at 5.09 eV across c and 5.19 eV along c.", "Up to 11 eV, the mean ε₂, smoothed by 0.1 eV, has peaks of 5.0 at 7.4 eV and 3.9 at 9.9 eV.", "The remaining notes are on the crystal's structure and ground state.", "The magnetic order is undecided, since the lowest states are too close to rank with confidence.", "The gap depends on the order: in r²SCAN+U and on the same k-points, another state, with opposed spins and no net moment, has a gap that is 0.05 eV wider."]}, "run_times": {"this_property": ["HSE06 single point with band energies, 2 runs (18 atoms, 48 k-points, bands at 3 k-points, spin-polarised): 2.1 to 2.7 min each on 16 vCPUs (Intel Xeon).", "PBEsol+U single point, 2 runs (18 atoms, 12 k-points, spin-polarised): 12 to 13 s each on 4 vCPUs (Intel Xeon).", "PBEsol+U search for the lowest filling of the orbitals (18 atoms, 12 k-points, spin-polarised, light settings): 35 s on 4 vCPUs (Intel Xeon).", "r²SCAN+U single point with independent-particle optics, 2 runs (18 atoms, 196 k-points, spin-polarised): 41 s (1 k-point for the optics, 71 empty bands) and 7.9 min (100 empty bands, k·p interpolation between the k-points) on 16 vCPUs (Intel Xeon).", "Together these used 3.6 vCPU-hours."]}}